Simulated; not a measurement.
{"formula": "ScPdAu", "space_group": "Cmcm", "property": "optical response and colour of a metal", "method": {"name": "r²SCAN", "program": "dft", "known_error": "In our tests on 21 metals, its reflectance near 633 nm missed the measured one by 4 percentage points in the median, but by 19 to 28 in copper, TiN and AuAl₂, and in an earlier test by 38 in VN."}, "notes": ["The spectrum is that of independent particles, without local fields or spin–orbit coupling. The free electrons' damping isn't calculated, but taken as 0.1 eV. The transitions between bands are smeared by 0.1 eV, and their lifetimes, which would smooth peaks and dips, are left out.", "A reflectance is a flat surface's at normal incidence, and the colour is that of its mirror reflection in daylight. They and ε are means over polarisations. The film is free-standing and has that mean ε, and the sunlight is AM1.5G. The sphere is far smaller than the wavelength, and a value for a range is a mean over photon energy. The dip is the lowest clear local minimum from 390 to 750 nm, and its place is only rough.", "r²SCAN puts the filled d bands of Au too high, so any transitions from them begin too low, in a true metal by some tenths of an eV.", "The lowest plasmon is taken as the first energy at which ε₁ rises through zero with an ε₂ under 2, or under 5 if that zero is sharp. The strongest peak of energy loss can lie far higher. Over 8 eV ε₁ often grazes zero, so the plasmon can be many eV wide, and another zero could have counted. Its energy hasn't been tested against measurement."], "structure": {"cell": {"a": 4.518, "b": 8.497, "c": 5.553}, "sites": [["Sc", "4c", 0, 0.31, 0.25], ["Pd", "4a", 0, 0, 0], ["Au", "4c", 0, 0.631, 0.25]], "relaxed_in": "r²SCAN", "starting_structure": "a calculated one from the Alexandria database"}, "values": {"unscreened_plasma_energy_of_free_electrons_eV": 5.19, "least_unscreened_plasma_energy_over_polarisations_eV": 4.84, "polarisation_of_plasmon_and_onset": "along a", "lowest_plasmon_eV": 11.32, "interband_onset_eV": null, "reflectance_percent": {"450 nm": 45, "550 nm": 39, "633 nm": 47, "650 nm": 50}, "permittivity_at_633_nm": {"ε1": -2.0, "ε2": 10}, "dip_in_reflectance": {"wavelength_nm": 560, "reflectance_percent": 39}, "interband_ε2": {"0.5 eV": 90, "0.75 eV": 41, "1 eV": 22, "1.25 eV": 18, "1.5 eV": 12, "2 eV": 9.6, "3 eV": 13, "5 eV": 7.5}, "plasmonic_quality_−ε1/ε2_at_633_nm": 0.2, "colour_CIELAB": {"L*": 70, "a*": 7, "b*": -5, "C*": 8}, "sunlight_absorbed_by_an_opaque_piece_percent": 39, "daylight_through_a_10_nm_film_percent": 40, "width_of_hyperbolic_range_eV": 0.0, "absorption_of_a_small_sphere_in_water_um2_per_um3": {"400 to 700 nm": 19, "700 to 1350 nm": 7.0}, "mean_interband_ε2_from_800_to_2500_nm": 32}, "ground_state": {"method": "r²SCAN", "program": "dft", "energy_above_hull_meV_per_atom": 85, "magnetic_order": "none"}, "notes_on_the_results": {"notes": ["The free electrons' plasma energy is 5.19 eV (5.7 along a, 5.0 along b and 4.8 along c). The plasmon is given for light polarised along a, where the crystal conducts best. That polarisation's ε₁ first rises through zero at 2.16 eV, but with an ε₂ of 7.6 that is too damped to count as a plasmon. The lowest zero that is sharp, or has little loss, is the plasmon at 11.32 eV.", "Up to 8 eV, the mean ε₂ of the transitions between bands has a local peak of 13 at 2.9 eV. For light polarised along a, the ε₂ of the transitions between bands is already over 1 at 0.3 eV, the lowest energy that is looked at, so no onset is given. A clear window, in which it stays under 1 just above the plasmon, is looked for only where the plasmon lies under 5 eV.", "At 633 nm, by axis, ε is −3.7 + 7.6i along a, −0.87 + 6.3i along b and −1.5 + 16i along c. Depending on the polarisation, it reflects 51% along a, 38% along b and 52% along c, a contrast of 14 points.", "Between 0.5 and 5 eV, a small sphere of it in water absorbs with its most prominent peak at 1.96 eV, where its cross-section for each volume is 23 μm² per μm³ and ε is −0.85 + 6.3i for the polarisation that absorbs most. By 5 eV that cross-section has risen further, to 71. The sphere's plasmon needs ε₁ near −3.5 and a small ε₂.", "From 2.01 eV to 3.93 eV, ε₁ is negative for one polarisation and positive for another, and that is the widest of several such stretches. But to count as hyperbolic it has to be larger in size than ε₂ in both, and no such range is 0.05 eV wide. Within that stretch it comes nearest at 3.08 eV, where ε is 0.67 + 13i along a, 4.5 + 15i along b and −3.1 + 10i along c."]}, "run_times": {"this_property": ["r²SCAN single point with independent-particle optics (6 atoms, 576 k-points, 288-point k-mesh for the optics, 102 bands, k·p interpolation between the k-points): 1.9 min on 4 vCPUs (Intel Xeon)."]}}